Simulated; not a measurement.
{"material": "amorphous SiO₂/largely crystalline HfO₂ with an oxide layer of 75% Ge and 25% Ba", "family": "dipole layers between amorphous silica and largely crystalline hafnia", "design": {"dopant": "Ba", "codopant": "Ge", "share": 75}, "added_cations_1e14_per_cm2": {"Ba": 1.81, "Ge": 5.44}, "method": "Learned potentials made this structure. NEP89 quenched the two films, and PET-MAD relaxed them, and then, with every mass set to 25 u, melted the middle of the stack at 5000 K, held it at 3200 K for 4.5 ps, cooled it to 1400 K in 9 ps and then to 100 K, and relaxed it. r²SCAN at 500 eV (PAW, Γ point, dipole correction) then relaxed it for up to 12 steps, towards 0.12 eV/Å. Atoms tagged 0 stayed where the potentials put them, and those tagged 2 moved as one body. The undoped stacks' and crystalline oxides' values were calculated beforehand in the DFT code, with the same PAW files. A threshold shift is the vacuum step of a blank, which is the same stack with a layer of HfO₂, less this stack's.", "check_against_measurements": "This method missed its check: for six elements, differences between mean shifts were 0.32 V off, where 0.25 was allowed and predicting no change gives 0.44. That supports a large change's direction, and not its size. The other quantities are unchecked. No measured shift was compared for Ba. No measured shift was compared for Ge.", "limits": "There is no silicon channel, gate metal or fixed charge, and the layer was put at the interface by hand. The potentials have no explicit long-range electrostatics. PET-MAD's energies favour large dipoles more than r²SCAN's do, so it probably exaggerates differences between layers. The slab's free faces can set its gap. The melt's height is fixed by an assumed volume for each oxide, which the added thickness mostly repeats.", "note": "This is one small glass. Its step scatters from glass to glass by 0.6 to 1.2 V, depending on the layer, so only the mean of many is a prediction. A state's shares are as the DFT code divides it among the atoms, and another division would give other shares.", "zero_of_the_shifts": "The blank only adds HfO₂ to HfO₂, which should shift nothing, yet its vacuum step lies 0.26 ± 0.05 V from that of the stack with no layer, for an unknown cause. So the zero of these shifts is unsure by about that much, and those from the blank were mostly more negative than the measured ones.", "threshold_shift_of_all_cells_V": {"mean": -0.513, "standard_error": 0.077, "cells": 126, "mean_from_the_stack_with_no_layer": -0.243}, "r2SCAN": {"vacuum_step_hafnia_less_silica_eV": -1.162, "slab_gap_eV": 3.48, "highest_filled_state_shares": {"Si": 0.04, "O": 0.92, "Hf": 0.0, "Ge": 0.01, "Ba": 0.04}, "lowest_empty_state_shares": {"Si": 0.02, "O": 0.61, "Hf": 0.08, "Ge": 0.27, "Ba": 0.02}, "threshold_shift_V": -0.771, "largest_force_left_eV_per_angstrom": 0.106, "dopants": {"Ba": {"effective_coordination_number": 5.03, "oxygen_bond_angstrom": 2.701, "share_of_its_oxygens_on_Si": 0.5, "share_of_its_oxygens_on_Hf": 0.3}, "Ge": {"effective_coordination_number": 4.04, "oxygen_bond_angstrom": 1.761, "share_of_its_oxygens_on_Si": 0.45, "share_of_its_oxygens_on_Hf": 0.35}}, "Si_O_Si_bridges": 43, "oxygens_on_one_Si": 11, "O_O_bonds": 0}, "structure_from_the_learned_potentials": {"cell_angstrom": [10.5, 10.5, 29.0], "elements": "Si O O O O Si Si O O O Si O Si O O Si Si O Si Si O O O O O O O Si O O Si O O O O O O O Si O Si Si O O Si O Si O O O O Si O O O O Si O O O Si O O Si O O Si O O Si Si Si O Hf Hf O O O O O O O O Hf O Hf O O O O O Hf O Hf O Hf O O O O O Hf Hf O O Hf Hf O O O O O Hf Hf O O O O Hf Hf O O O O Hf Hf O O O O Hf Hf O O Hf Hf O Hf Hf O O O Hf O Ge O Ba Ge Ge O O O O O Ge O O O O O Ba O Ge O O Ge", "tags": "0000010110110111001010101011001011000011011001010110110111100001101001002212221211111122212121211221211122121112221111221221121112222221122122111111111111111111111111", "positions_angstrom": [[2.89, 8.423, 5.696], [7.888, 6.806, 6.044], [8.286, 2.009, 7.023], [9.665, 8.575, 5.548], [4.387, 8.602, 5.121], [1.856, 7.758, 13.205], [6.776, 9.222, 8.578], [4.241, 3.342, 9.736], [1.085, 4.456, 12.898], [8.072, 8.752, 7.714], [2.337, 9.142, 10.826], [0.077, 5.502, 10.52], [1.938, 3.24, 6.763], [7.393, 10.439, 9.463], [9.111, 2.972, 12.894], [9.05, 5.573, 9.892], [1.843, 8.073, 8.237], [3.144, 2.26, 6.284], [8.016, 4.038, 12.265], [1.388, 6.0, 6.238], [6.028, 10.013, 11.627], [4.971, 0.527, 5.531], [0.465, 7.304, 13.856], [1.742, 9.541, 5.339], [8.286, 4.316, 10.629], [8.966, 5.626, 8.233], [8.422, 6.964, 10.495], [9.601, 1.313, 12.632], [0.643, 9.047, 7.696], [0.4, 2.81, 6.459], [0.69, 1.095, 9.955], [2.182, 4.626, 6.0], [6.042, 7.342, 12.042], [9.415, 0.192, 13.878], [7.006, 9.18, 5.286], [5.868, 2.868, 5.975], [1.496, 6.551, 7.77], [10.315, 5.756, 5.941], [5.486, 8.597, 11.109], [6.045, 8.234, 9.633], [8.16, 8.385, 6.12], [6.989, 0.607, 10.899], [7.979, 1.016, 12.055], [10.125, 0.452, 6.068], [8.85, 5.644, 6.609], [1.666, 2.318, 10.45], [0.329, 9.528, 6.158], [3.897, 8.8, 11.092], [4.987, 1.571, 8.035], [10.16, 0.837, 11.132], [3.1, 7.712, 14.228], [9.874, 1.693, 7.04], [1.916, 7.948, 9.815], [8.502, 8.411, 13.013], [2.157, 7.042, 5.261], [6.524, 3.668, 12.698], [8.517, 9.389, 14.354], [2.547, 4.704, 10.725], [9.277, 8.499, 15.613], [5.635, 9.435, 7.451], [4.702, 1.822, 6.442], [6.578, 3.609, 8.337], [3.113, 8.473, 7.313], [1.297, 5.322, 11.551], [1.851, 10.422, 9.96], [1.97, 3.516, 8.348], [2.634, 3.41, 9.782], [10.328, 1.296, 8.525], [8.047, 4.34, 6.145], [5.554, 2.614, 9.14], [7.188, 3.207, 6.867], [5.518, 9.542, 5.838], [3.37, 2.215, 22.051], [10.37, 0.744, 23.444], [5.224, 2.323, 18.433], [6.866, 2.214, 22.056], [5.115, 4.702, 23.821], [5.121, 7.143, 23.872], [5.034, 6.155, 19.863], [5.122, 9.951, 23.818], [1.581, 8.889, 20.247], [2.848, 3.839, 17.752], [10.348, 8.962, 18.292], [3.389, 10.293, 19.755], [6.184, 1.927, 10.427], [10.323, 5.107, 19.784], [10.367, 4.742, 21.864], [10.364, 7.466, 22.059], [10.375, 9.993, 21.86], [4.8, 7.715, 16.382], [1.622, 9.948, 23.815], [5.162, 7.686, 18.386], [3.367, 4.743, 21.866], [1.565, 7.685, 18.602], [10.368, 2.217, 22.058], [6.824, 5.114, 19.738], [1.626, 6.17, 20.014], [3.368, 7.463, 22.062], [8.616, 4.702, 23.82], [1.534, 7.414, 16.393], [6.872, 7.462, 22.053], [1.577, 2.304, 18.606], [8.54, 2.371, 18.491], [5.128, 8.872, 20.171], [1.622, 1.89, 23.868], [3.371, 0.744, 23.443], [3.318, 5.058, 19.628], [8.614, 7.146, 23.879], [6.881, 1.185, 18.07], [8.752, 3.612, 20.156], [8.585, 6.184, 20.068], [3.374, 9.988, 21.861], [6.868, 5.996, 23.448], [8.616, 3.332, 22.346], [1.613, 0.89, 20.048], [10.372, 1.308, 18.225], [5.157, 0.888, 19.932], [3.276, 6.436, 18.041], [6.867, 0.746, 23.447], [8.618, 8.582, 22.344], [8.645, 2.959, 16.399], [1.616, 4.698, 23.82], [8.622, 9.955, 23.812], [6.92, 6.467, 18.198], [6.851, 10.26, 19.728], [1.617, 8.579, 22.344], [10.402, 3.874, 18.091], [3.284, 8.939, 18.313], [10.296, 6.515, 18.274], [5.116, 1.895, 23.874], [5.117, 3.334, 22.346], [5.121, 8.58, 22.345], [1.612, 7.14, 23.874], [6.869, 9.992, 21.863], [10.363, 5.994, 23.45], [8.588, 7.673, 18.607], [1.623, 3.626, 20.132], [1.619, 3.332, 22.344], [3.365, 5.994, 23.451], [8.606, 8.864, 20.228], [8.616, 1.895, 23.873], [6.869, 4.74, 21.865], [10.348, 10.311, 19.759], [4.865, 3.608, 20.026], [10.459, 7.228, 15.506], [6.864, 3.664, 18.408], [4.519, 5.132, 12.799], [3.474, 3.728, 16.061], [9.934, 4.096, 16.362], [8.253, 5.568, 12.921], [9.625, 5.704, 15.766], [1.68, 9.107, 12.309], [3.537, 5.355, 15.372], [8.576, 0.883, 19.947], [7.852, 7.086, 12.16], [4.955, 2.9, 16.419], [0.894, 3.476, 15.61], [3.056, 2.966, 14.452], [0.717, 1.658, 13.234], [7.128, 9.864, 14.892], [6.846, 1.764, 14.756], [2.116, 6.618, 12.078], [1.335, 3.06, 13.937], [3.332, 1.336, 18.247], [6.898, 8.93, 18.242], [3.302, 7.042, 15.923]]}, "structure_after_r2SCAN": {"cell_angstrom": [10.5, 10.5, 29.0], "elements": "Si O O O O Si Si O O O Si O Si O O Si Si O Si Si O O O O O O O Si O O Si O O O O O O O Si O Si Si O O Si O Si O O O O Si O O O O Si O O O Si O O Si O O Si O O Si Si Si O Hf Hf O O O O O O O O Hf O Hf O O O O O Hf O Hf O Hf O O O O O Hf Hf O O Hf Hf O O O O O Hf Hf O O O O Hf Hf O O O O Hf Hf O O O O Hf Hf O O Hf Hf O Hf Hf O O O Hf O Ge O Ba Ge Ge O O O O O Ge O O O O O Ba O Ge O O Ge", "tags": "0000010110110111001010101011001011000011011001010110110111100001101001002212221211111122212121211221211122121112221111221221121112222221122122111111111111111111111111", "positions_angstrom": [[2.89, 8.423, 5.696], [7.888, 6.806, 6.044], [8.286, 2.009, 7.023], [9.665, 8.575, 5.548], [4.387, 8.602, 5.121], [1.577, 8.007, 13.109], [6.776, 9.222, 8.578], [4.201, 3.452, 9.705], [0.697, 4.63, 12.757], [8.072, 8.752, 7.714], [2.28, 9.266, 10.754], [0.041, 5.729, 10.398], [1.938, 3.24, 6.763], [7.364, 10.474, 9.433], [8.963, 3.085, 12.93], [8.994, 5.669, 9.874], [1.843, 8.073, 8.237], [3.144, 2.26, 6.284], [7.913, 4.153, 12.239], [1.388, 6.0, 6.238], [5.994, 10.081, 11.6], [4.971, 0.527, 5.531], [0.154, 7.619, 13.726], [1.742, 9.541, 5.339], [8.295, 4.392, 10.627], [8.966, 5.626, 8.233], [8.298, 7.038, 10.453], [9.488, 1.437, 12.615], [0.643, 9.047, 7.696], [0.4, 2.81, 6.459], [0.666, 1.178, 9.963], [2.182, 4.626, 6.0], [5.914, 7.418, 12.022], [9.243, 0.322, 13.837], [7.006, 9.18, 5.286], [5.868, 2.868, 5.975], [1.496, 6.551, 7.77], [10.315, 5.756, 5.941], [5.395, 8.691, 11.101], [5.969, 8.295, 9.636], [8.16, 8.385, 6.12], [6.931, 0.665, 10.848], [7.923, 1.163, 11.953], [10.125, 0.452, 6.068], [8.85, 5.644, 6.609], [1.63, 2.409, 10.482], [0.329, 9.528, 6.158], [3.816, 8.947, 11.126], [4.987, 1.571, 8.035], [10.135, 0.946, 11.141], [2.775, 8.211, 14.131], [9.874, 1.693, 7.04], [1.94, 8.002, 9.805], [8.269, 8.589, 12.918], [2.157, 7.042, 5.261], [6.394, 3.81, 12.595], [8.2, 9.62, 14.22], [2.456, 4.809, 10.746], [8.829, 8.753, 15.549], [5.635, 9.435, 7.451], [4.702, 1.822, 6.442], [6.578, 3.609, 8.337], [3.113, 8.473, 7.313], [1.177, 5.49, 11.497], [1.843, 10.53, 9.856], [1.97, 3.516, 8.348], [2.591, 3.501, 9.805], [10.328, 1.296, 8.525], [8.047, 4.34, 6.145], [5.493, 2.666, 9.124], [7.188, 3.207, 6.867], [5.518, 9.542, 5.838], [2.868, 2.989, 21.782], [9.868, 1.519, 23.175], [4.73, 3.034, 18.234], [6.364, 2.989, 21.787], [4.613, 5.476, 23.552], [4.619, 7.918, 23.603], [4.574, 6.879, 19.615], [4.62, 10.726, 23.548], [1.094, 9.638, 19.976], [2.529, 4.47, 17.568], [9.9, 9.673, 18.031], [2.9, 11.001, 19.484], [6.064, 1.951, 10.413], [9.852, 5.838, 19.487], [9.865, 5.517, 21.595], [9.862, 8.24, 21.79], [9.873, 10.768, 21.591], [4.426, 8.359, 16.174], [1.121, 10.723, 23.546], [4.737, 8.389, 18.148], [2.865, 5.518, 21.596], [1.093, 8.415, 18.329], [9.866, 2.992, 21.789], [6.382, 5.849, 19.476], [1.146, 6.908, 19.712], [2.866, 8.238, 21.792], [8.114, 5.476, 23.551], [1.148, 7.994, 16.19], [6.37, 8.236, 21.784], [1.104, 2.994, 18.36], [8.035, 3.063, 18.287], [4.647, 9.616, 19.908], [1.12, 2.665, 23.598], [2.869, 1.519, 23.173], [2.857, 5.773, 19.388], [8.112, 7.921, 23.61], [6.387, 1.878, 17.838], [8.257, 4.384, 19.892], [8.142, 6.944, 19.767], [2.872, 10.763, 21.592], [6.366, 6.77, 23.179], [8.114, 4.106, 22.077], [1.131, 1.626, 19.806], [9.881, 2.002, 18.005], [4.666, 1.614, 19.702], [2.849, 7.094, 17.755], [6.365, 1.521, 23.178], [8.116, 9.356, 22.075], [8.183, 3.443, 16.18], [1.114, 5.473, 23.551], [8.12, 10.729, 23.543], [6.466, 7.171, 17.929], [6.367, 10.975, 19.468], [1.116, 9.354, 22.075], [9.95, 4.528, 17.846], [2.808, 9.611, 18.061], [9.821, 7.198, 17.912], [4.614, 2.67, 23.605], [4.615, 4.109, 22.077], [4.619, 9.354, 22.076], [1.11, 7.915, 23.604], [6.367, 10.766, 21.594], [9.861, 6.769, 23.18], [8.13, 8.402, 18.273], [1.143, 4.363, 19.864], [1.117, 4.107, 22.075], [2.863, 6.768, 23.182], [8.124, 9.602, 19.93], [8.114, 2.669, 23.604], [6.367, 5.514, 21.596], [9.861, 11.031, 19.498], [4.385, 4.339, 19.811], [10.112, 7.587, 15.379], [6.374, 4.366, 18.178], [4.402, 5.322, 12.735], [3.125, 4.278, 15.875], [9.54, 4.484, 16.101], [8.129, 5.686, 12.886], [9.303, 6.044, 15.441], [1.439, 9.273, 12.115], [3.18, 5.885, 15.185], [8.078, 1.621, 19.734], [7.726, 7.188, 12.116], [4.621, 3.478, 16.187], [0.528, 3.734, 15.526], [2.739, 3.437, 14.316], [0.574, 1.801, 13.263], [6.79, 10.136, 14.636], [6.452, 2.012, 14.694], [1.964, 6.752, 12.136], [1.021, 3.313, 13.855], [2.85, 1.993, 17.985], [6.427, 9.652, 17.966], [2.952, 7.564, 15.807]]}, "run_times": ["melt and quench of 2 cells with the learned potential PET-MAD, 64 runs (166 atoms): 2,185 to 6,612 s each on 4 vCPUs (AMD EPYC, Intel Xeon).", "r²SCAN relaxation, 128 runs (166 atoms): 106 to 1,053 s each on 16 vCPUs (AMD EPYC, Intel Xeon).", "HSE06 single point, 4 runs (166 atoms): 388 to 528 s each on 16 vCPUs (AMD EPYC)."]}